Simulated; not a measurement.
{"material": "amorphous SiO₂/largely crystalline HfO₂ with an oxide layer of 75% Gd and 25% Zr", "family": "dipole layers between amorphous silica and largely crystalline hafnia", "design": {"dopant": "Zr", "codopant": "Gd", "share": 75}, "added_cations_1e14_per_cm2": {"Gd": 5.44, "Zr": 1.81}, "method": "Learned potentials made this structure. NEP89 quenched the two films, and PET-MAD relaxed them, and then, with every mass set to 25 u, melted the middle of the stack at 5000 K, held it at 3200 K for 4.5 ps, cooled it to 1400 K in 9 ps and then to 100 K, and relaxed it. r²SCAN in VASP at 420 eV (PAW, Γ point, dipole correction) then relaxed it for up to 12 steps, towards 0.12 eV/Å. Atoms tagged 0 stayed where the potentials put them, and those tagged 2 moved as one body. A threshold shift is the vacuum step of a blank, which is the same stack with a layer of HfO₂, less this stack's. The learned potential is poor for open 4f shells, so it melted Y in place of Gd, and only the DFT relaxation tells the two apart. There Gd is trivalent, with its 4f electrons held in the core, so their levels are left out of the gap. Our DFT code has no PAW file of Eu, Gd or Yb with 4f in the core, so VASP calculated these cells. The undoped ones are our DFT code's.", "check_against_measurements": "This method missed its check: for six elements, differences between mean shifts were 0.32 V off, where 0.25 was allowed and predicting no change gives 0.44. That supports a large change's direction, and not its size. The other quantities are unchecked. Measured with Gd alone, in other stacks: about −0.35 V from a cap of unknown dose, though +0.11 V without the gate's silicon overlayer (Caraveo-Frescas et al., Applied Physics Letters, 2012). No measured shift was compared for Zr.", "limits": "There is no silicon channel, gate metal or fixed charge, and the layer was put at the interface by hand. The potentials have no explicit long-range electrostatics. PET-MAD's energies favour large dipoles more than r²SCAN's do, so it probably exaggerates differences between layers. The slab's free faces can set its gap. The melt's height is fixed by an assumed volume for each oxide, which the added thickness mostly repeats.", "note": "This is one small glass. Its step scatters from glass to glass by 0.6 to 1.2 V, depending on the layer, so only the mean of many is a prediction. A state's shares are of its weight inside VASP's PAW spheres, and another division would give other shares.", "zero_of_the_shifts": "The blank only adds HfO₂ to HfO₂, which should shift nothing, yet its vacuum step lies 0.26 ± 0.05 V from that of the stack with no layer, for an unknown cause. So the zero of these shifts is unsure by about that much, and those from the blank were mostly more negative than the measured ones. This layer's mean shift is negative from the blank and positive from the stack with no layer, so the calculation doesn't show which way it moves a threshold.", "threshold_shift_of_all_cells_V": {"mean": -0.244, "standard_error": 0.07, "cells": 128, "mean_from_the_stack_with_no_layer": 0.021}, "r2SCAN": {"vacuum_step_hafnia_less_silica_eV": -1.986, "slab_gap_eV": 4.147, "highest_filled_state_shares": {"O": 0.95, "Si": 0.0, "Hf": 0.0, "Gd": 0.04, "Zr": 0.0}, "lowest_empty_state_shares": {"O": 0.13, "Si": 0.0, "Hf": 0.41, "Gd": 0.08, "Zr": 0.38}, "threshold_shift_V": 0.157, "largest_force_left_eV_per_angstrom": 0.277, "dopants": {"Gd": {"effective_coordination_number": 5.39, "oxygen_bond_angstrom": 2.302, "share_of_its_oxygens_on_Si": 0.48, "share_of_its_oxygens_on_Hf": 0.56}, "Zr": {"effective_coordination_number": 5.04, "oxygen_bond_angstrom": 2.076, "share_of_its_oxygens_on_Si": 0.27, "share_of_its_oxygens_on_Hf": 0.64}}, "Si_O_Si_bridges": 41, "oxygens_on_one_Si": 14, "O_O_bonds": 0}, "structure_from_the_learned_potentials": {"cell_angstrom": [10.5, 10.5, 29.0], "elements": "O O Si O O Si O O O O Si Si O Si O O Si Si Si O Si O O O Si Si O O O O Si Si O O O O Si O O O O O Si O Si Si O Si O O O O Si O O O O O O O O Si O Si Si Si O O Si O O O O O Hf O O O O O O Hf Hf Hf Hf O Hf Hf O O O O O O O Hf O Hf O O O O O O Hf O Hf Hf O O Hf O Hf O O O O O Hf Hf Hf O O Hf O O O Hf O O O Hf Hf O O Hf O O O O Hf Hf O O O O Gd O Gd O Gd O O Zr O O Zr Gd Gd O O O O Gd O", "tags": "100111001101111001110010100101000110100000010100001100010110011111110101211221212111122111112222212112211222112221221111111122221112212212112222111111111111111111111", "positions_angstrom": [[0.409, 3.513, 11.459], [4.109, 6.675, 7.278], [1.584, 4.051, 7.802], [8.976, 9.245, 12.112], [5.265, 1.494, 15.385], [1.719, 4.231, 10.976], [2.352, 7.379, 5.525], [8.678, 5.124, 7.419], [3.748, 2.122, 9.77], [8.724, 3.26, 9.526], [1.629, 8.667, 6.246], [5.437, 0.431, 16.57], [1.98, 9.289, 16.807], [1.611, 8.956, 9.444], [3.494, 6.984, 12.902], [1.655, 8.47, 7.872], [7.398, 9.168, 8.335], [5.771, 4.531, 15.252], [9.307, 9.826, 10.627], [6.87, 6.013, 11.208], [3.836, 0.393, 6.104], [2.869, 3.189, 7.334], [4.196, 4.228, 15.483], [0.127, 3.354, 7.638], [3.036, 6.81, 11.352], [7.943, 5.652, 6.055], [7.91, 9.407, 5.235], [0.082, 9.084, 9.971], [6.96, 10.434, 7.415], [2.465, 8.05, 10.474], [5.672, 6.67, 7.698], [6.789, 10.482, 5.794], [5.194, 10.15, 5.554], [2.298, 10.422, 9.537], [4.752, 9.485, 16.342], [5.534, 3.272, 6.46], [7.725, 9.45, 13.158], [0.074, 8.82, 5.758], [6.182, 8.06, 8.394], [6.534, 6.389, 6.367], [7.602, 4.289, 5.182], [2.514, 9.981, 5.852], [3.943, 3.288, 6.104], [4.938, 10.357, 10.094], [9.007, 8.393, 5.961], [5.882, 0.535, 11.232], [3.984, 0.674, 7.709], [2.973, 6.073, 6.272], [8.116, 2.613, 7.085], [3.692, 1.853, 5.35], [8.474, 2.671, 12.341], [1.868, 4.261, 9.378], [9.042, 3.619, 7.933], [3.614, 4.779, 5.45], [7.008, 1.477, 5.149], [4.282, 6.22, 10.506], [8.846, 6.849, 5.408], [6.18, 4.019, 13.746], [1.783, 5.773, 11.463], [8.65, 8.45, 7.559], [5.913, 5.393, 8.666], [3.732, 0.598, 9.271], [9.533, 0.932, 10.621], [8.479, 2.192, 10.768], [4.319, 2.834, 11.085], [5.693, 5.428, 10.302], [6.994, 0.114, 16.956], [5.463, 3.878, 10.737], [7.038, 2.917, 5.919], [7.942, 9.518, 9.786], [1.665, 5.462, 7.024], [4.908, 1.636, 12.077], [0.415, 6.1, 23.844], [5.04, 7.711, 18.114], [0.289, 4.149, 19.125], [8.056, 7.841, 21.835], [5.335, 0.846, 22.03], [0.004, 5.761, 17.321], [8.1, 2.589, 23.79], [1.876, 9.87, 19.508], [0.41, 2.6, 23.849], [3.437, 9.233, 18.102], [0.512, 1.619, 16.378], [1.242, 7.381, 16.751], [0.831, 8.108, 19.936], [0.408, 9.602, 23.851], [6.808, 4.34, 23.417], [6.099, 7.846, 19.877], [4.457, 9.504, 20.093], [1.772, 2.351, 19.383], [4.588, 0.837, 18.021], [7.202, 1.667, 19.166], [8.056, 4.338, 21.832], [8.1, 9.586, 23.796], [5.335, 4.346, 22.027], [1.558, 7.851, 23.422], [0.085, 0.848, 22.033], [0.577, 0.878, 19.893], [2.805, 7.857, 21.835], [3.091, 6.502, 16.523], [4.556, 2.486, 20.17], [8.055, 0.837, 21.837], [5.335, 7.849, 22.029], [2.347, 4.629, 18.68], [3.423, 2.874, 18.391], [0.083, 7.85, 22.035], [4.22, 2.596, 22.316], [6.806, 7.841, 23.42], [7.664, 8.364, 18.195], [1.19, 6.986, 14.858], [1.556, 0.85, 23.425], [8.105, 6.085, 23.79], [9.471, 2.595, 22.319], [10.308, 6.156, 20.054], [5.659, 2.594, 23.844], [2.851, 9.602, 23.795], [8.061, 6.314, 16.616], [9.886, 2.602, 20.214], [3.856, 5.954, 18.404], [9.005, 4.431, 16.323], [8.863, 6.645, 18.415], [9.805, 9.648, 20.241], [6.97, 3.815, 16.141], [5.596, 0.766, 19.901], [2.806, 4.348, 21.831], [2.856, 6.101, 23.785], [2.853, 2.604, 23.793], [9.473, 6.094, 22.318], [6.415, 9.933, 12.265], [4.981, 4.274, 18.277], [4.594, 6.319, 20.239], [9.469, 9.597, 22.322], [6.804, 0.841, 23.422], [6.947, 9.738, 20.087], [5.662, 6.094, 23.841], [4.223, 6.097, 22.313], [1.881, 4.23, 14.211], [0.085, 4.345, 22.033], [2.384, 7.472, 18.775], [8.707, 4.455, 18.549], [1.56, 4.348, 23.42], [4.218, 9.598, 22.32], [5.658, 9.594, 23.848], [2.806, 0.855, 21.838], [9.102, 4.888, 14.355], [7.975, 0.089, 14.238], [6.592, 7.95, 16.136], [10.329, 8.134, 18.216], [10.441, 3.28, 13.481], [2.528, 2.104, 16.719], [7.398, 5.895, 13.252], [7.399, 8.054, 13.941], [7.247, 6.23, 19.689], [8.236, 10.339, 18.591], [1.176, 1.604, 14.496], [10.107, 0.648, 18.048], [2.822, 5.934, 14.504], [3.209, 2.461, 14.602], [7.35, 2.122, 14.353], [7.001, 1.482, 10.552], [0.151, 3.322, 17.297], [3.029, 3.513, 11.784], [9.302, 2.439, 15.442], [6.846, 4.036, 19.65], [5.848, 6.159, 15.104]]}, "structure_after_r2SCAN": {"cell_angstrom": [10.5, 10.5, 29.0], "elements": "O O Si O O Si O O O O Si Si O Si O O Si Si Si O Si O O O Si Si O O O O Si Si O O O O Si O O O O O Si O Si Si O Si O O O O Si O O O O O O O O Si O Si Si Si O O Si O O O O O Hf O O O O O O Hf Hf Hf Hf O Hf Hf O O O O O O O Hf O Hf O O O O O O Hf O Hf Hf O O Hf O Hf O O O O O Hf Hf Hf O O Hf O O O Hf O O O Hf Hf O O Hf O O O O Hf Hf O O O O Gd O Gd O Gd O O Zr O O Zr Gd Gd O O O O Gd O", "tags": "100111001101111001110010100101000110100000010100001100010110011111110101211221212111122111112222212112211222112221221111111122221112212212112222111111111111111111111", "positions_angstrom": [[0.311, 3.679, 11.363], [4.109, 6.675, 7.278], [1.584, 4.051, 7.802], [8.936, 9.45, 12.156], [4.814, 2.078, 15.128], [1.66, 4.349, 10.945], [2.352, 7.379, 5.525], [8.678, 5.124, 7.419], [3.695, 2.212, 9.776], [8.656, 3.372, 9.496], [1.629, 8.667, 6.246], [4.922, 1.059, 16.354], [1.436, 9.924, 16.56], [1.52, 9.088, 9.384], [3.37, 7.316, 12.803], [1.655, 8.47, 7.872], [7.398, 9.168, 8.335], [5.31, 5.094, 15.128], [9.233, 9.961, 10.632], [6.857, 6.201, 11.095], [3.836, 0.393, 6.104], [2.869, 3.189, 7.334], [3.73, 4.756, 15.309], [0.127, 3.354, 7.638], [3.005, 6.999, 11.258], [7.943, 5.652, 6.055], [7.91, 9.407, 5.235], [0.007, 9.239, 9.951], [6.96, 10.434, 7.415], [2.385, 8.205, 10.402], [5.672, 6.67, 7.698], [6.789, 10.482, 5.794], [5.194, 10.15, 5.554], [2.169, 10.575, 9.446], [4.166, 10.152, 16.139], [5.534, 3.272, 6.46], [7.695, 9.858, 13.155], [0.074, 8.82, 5.758], [6.182, 8.06, 8.394], [6.534, 6.389, 6.367], [7.602, 4.289, 5.182], [2.514, 9.981, 5.852], [3.943, 3.288, 6.104], [4.773, 10.429, 10.143], [9.007, 8.393, 5.961], [5.787, 0.679, 11.156], [3.984, 0.674, 7.709], [2.973, 6.073, 6.272], [8.116, 2.613, 7.085], [3.692, 1.853, 5.35], [8.151, 2.947, 12.181], [1.908, 4.313, 9.366], [9.042, 3.619, 7.933], [3.614, 4.779, 5.45], [7.008, 1.477, 5.149], [4.274, 6.406, 10.464], [8.846, 6.849, 5.408], [5.797, 4.585, 13.643], [1.806, 5.897, 11.398], [8.65, 8.45, 7.559], [5.913, 5.393, 8.666], [3.638, 0.692, 9.249], [9.37, 1.077, 10.635], [8.293, 2.32, 10.682], [4.246, 2.96, 11.081], [5.657, 5.556, 10.276], [6.483, 0.697, 16.685], [5.347, 4.048, 10.777], [7.038, 2.917, 5.919], [7.894, 9.559, 9.795], [1.665, 5.462, 7.024], [4.918, 1.81, 12.063], [-0.09, 6.852, 23.575], [4.495, 8.411, 17.909], [-0.181, 4.861, 18.884], [7.55, 8.594, 21.566], [4.83, 1.598, 21.761], [-0.464, 6.421, 17.148], [7.594, 3.342, 23.52], [1.338, 10.592, 19.236], [-0.096, 3.353, 23.58], [2.878, 9.93, 17.868], [0.03, 2.238, 16.208], [0.732, 8.019, 16.478], [0.281, 8.84, 19.647], [-0.097, 10.355, 23.581], [6.302, 5.093, 23.148], [5.589, 8.554, 19.638], [3.933, 10.248, 19.847], [1.295, 3.059, 19.169], [4.116, 1.554, 17.776], [6.704, 2.31, 18.866], [7.55, 5.091, 21.562], [7.594, 10.339, 23.526], [4.829, 5.098, 21.758], [1.052, 8.604, 23.152], [-0.42, 1.6, 21.764], [0.068, 1.622, 19.655], [2.3, 8.61, 21.565], [2.567, 7.122, 16.329], [4.084, 3.22, 19.903], [7.55, 1.59, 21.568], [4.829, 8.601, 21.76], [1.841, 5.325, 18.445], [2.913, 3.584, 18.138], [-0.423, 8.603, 21.765], [3.714, 3.349, 22.047], [6.3, 8.594, 23.151], [7.141, 9.008, 18.03], [0.764, 7.562, 14.598], [1.05, 1.603, 23.155], [7.599, 6.838, 23.521], [8.965, 3.348, 22.049], [9.782, 6.908, 19.838], [5.153, 3.346, 23.575], [2.346, 10.355, 23.525], [7.589, 6.916, 16.435], [9.394, 3.322, 19.971], [3.323, 6.667, 18.203], [8.523, 5.005, 16.182], [8.353, 7.306, 18.2], [9.289, 10.387, 19.992], [6.499, 4.415, 16.062], [5.083, 1.472, 19.642], [2.301, 5.101, 21.562], [2.351, 6.853, 23.516], [2.348, 3.356, 23.524], [8.967, 6.847, 22.049], [6.39, 10.131, 12.185], [4.438, 5.01, 18.014], [4.075, 7.049, 20.013], [8.963, 10.35, 22.052], [6.299, 1.593, 23.152], [6.415, 10.446, 19.848], [5.157, 6.847, 23.572], [3.718, 6.85, 22.043], [1.45, 4.753, 14.014], [-0.421, 5.098, 21.764], [1.845, 8.178, 18.534], [8.249, 5.144, 18.362], [1.055, 5.101, 23.15], [3.713, 10.35, 22.05], [5.152, 10.346, 23.578], [2.3, 1.607, 21.568], [8.717, 5.448, 14.232], [7.902, 0.632, 14.076], [6.062, 8.56, 15.991], [9.789, 8.825, 17.942], [9.996, 3.792, 13.315], [2.025, 2.723, 16.544], [7.045, 6.476, 13.2], [7.269, 8.572, 14.045], [6.707, 6.921, 19.451], [7.729, 11.008, 18.354], [0.676, 2.141, 14.35], [9.593, 1.337, 17.844], [2.397, 6.443, 14.356], [2.742, 2.959, 14.346], [6.916, 2.582, 14.162], [6.852, 1.587, 10.351], [-0.307, 3.979, 17.107], [2.919, 3.567, 11.82], [8.813, 3.037, 15.323], [6.301, 4.724, 19.365], [5.338, 6.726, 15.0]]}, "run_times": ["melt and quench of 2 cells with the learned potential PET-MAD, 64 runs (165 atoms): 2,067 to 12,737 s each on 4 vCPUs (AMD EPYC, Intel Xeon).", "r²SCAN relaxation in VASP, 128 runs (165 atoms): 1,001 to 4,158 s each on 16 vCPUs (AMD EPYC, Intel Xeon).", "HSE06 single point in VASP, 4 runs (165 atoms): 1,374 to 1,859 s each on 16 vCPUs (AMD EPYC, Intel Xeon)."]}